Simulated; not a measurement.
{"formula": "SrPt2GaSi", "space_group": "P4/nmm", "property": "Bader charges", "method": {"name": "r²SCAN, with Bader's analysis of the density", "program": "our DFT code", "known_error": "In our tests on over 100 crystals, our DFT code's and VASP's mean charges of an element differed by 0.01 e in the median, and by about 0.3 e at most, in perchlorates, where our DFT code's match a calculation with all the electrons."}, "notes": ["Sites are numbered by element in the order of the structure's list, and are given only where an element's atoms differ by 0.05 e or more.", "A Bader charge is not an oxidation state: in a salt it's usually smaller, and in an alloy it also counts how the atoms share the space.", "Our own script averages the atoms' charges, and gives any maximum of the density on a bond between two like atoms of a non-metal or metalloid to those atoms.", "Electrons between the atoms, as in an electride, count as an atom's unless the density has a maximum there.", "The values leave out spin–orbit coupling."], "structure": {"origin_choice": 2, "cell": {"a": 4.34, "c": 10.08}, "sites": [["Sr", "2c", 0.25, 0.25, 0.2491], ["Pt", "2a", 0.75, 0.25, 0], ["Pt", "2c", 0.25, 0.25, 0.6407], ["Ga", "2b", 0.75, 0.25, 0.5], ["Si", "2c", 0.25, 0.25, 0.8807]], "relaxed_in": "r²SCAN", "starting_structure": "a calculated one from the Open Quantum Materials Database"}, "values": {"mean_charges_e": {"Sr": 1.42, "Pt": -1.37, "Ga": 0.43, "Si": 0.89}, "charges_of_unlike_sites_e": {"Pt1": -1.23, "Pt2": -1.52}, "mean_basin_volumes_Å3": {"Sr": 17.0, "Pt": 25.0, "Ga": 15.2, "Si": 12.7}}, "ground_state": {"method": "r²SCAN", "program": "our DFT code", "energy_above_hull_meV_per_atom": 0, "magnetic_order": "none"}, "run_times": {"this_property": ["Our DFT code, r²SCAN single point with Bader charges (10 atoms, 486 k-points): 30 s on 4 vCPUs (AMD EPYC)."]}}